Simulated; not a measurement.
{"formula": "V", "space_group": "Pmma", "property": "surface energy and work function", "of": {"face": "(0 1 0)", "terminations": ["V, with V at 2.23 Å beneath it as cut", "V, with V at 2.23 Å beneath it as cut"]}, "method": {"name": "r²SCAN on a slab", "program": "dft", "known_error": "In our r²SCAN tests, work functions were 0.2 eV too low on average and up to 0.7 (37 faces of 16 crystals), and five elements' mean surface energies within 21% of measurement; compounds' are untested."}, "notes": ["The surface stress is rough: in our test on one face of a metal, it went from 0.8 to 1.9 N/m with the mesh and the thickness.", "The cut breaks 66.6 V–V (2.76 to 2.89 Å) bonds per nm², for the two new faces together.", "The slab's two sides end in the same planes, but their atoms may lie differently, so its energy and stress are their means, and any pair of numbers has one for each.", "The slab is bare and stoichiometric. A learned potential (PET-OMat) chose its cut and starting positions, from which r²SCAN relaxed it, with its middle held. A reconstruction may have been missed, and no other thickness was tried."], "values": {"mean_surface_energy_J_per_m2": 2.67, "work_function_eV": [5.03, 5.02], "mean_tensile_surface_stress_averaged_over_directions_N_per_m": 2.2, "outer_atoms_move_out_from_slab_middle_A": [{"V": -0.09}, {"V": -0.1}]}, "measured": ["Measured on V (bcc, Im-3m): mean surface energy 2.5 J/m².", "Measured on V (Im-3m): work function 4.1 eV (value at 0 K).", "Measured on V (Im-3m): work function 4.3 eV."], "structure": {"cell": {"a": 4.898, "b": 4.458, "c": 2.451}, "sites": [["V", "2a", 0, 0, 0], ["V", "2f", 0.25, 0.5, 0.4379]], "relaxed_in": "r²SCAN", "starting_structure": "a calculated one from the Alexandria database", "slab": {"atoms": 16, "thickness_A": 17.8, "surface_cell": {"a": 2.45, "b": 4.9, "gamma": 90.0}}}, "ground_state": {"method": "r²SCAN", "program": "dft", "energy_above_hull_meV_per_atom": 74, "magnetic_order": "none"}, "notes_on_the_results": {"notes": ["The remaining notes are on the crystal's structure and ground state.", "The crystal's relaxation began in space group Pbcm with 8 atoms in the primitive cell, and ended within 0.03 Å of the higher symmetry of space group Pmma.", "The crystal lies 74 meV per atom above another structure of this formula, a measured one (COD 4302557) in space group Im-3m."]}, "run_times": {"this_property": ["The learned potential PET-OMat, first guess at the structure, which DFT may not use (8 atoms): 13 s on 4 vCPUs (Intel Xeon).", "The learned potential PET-OMat, screening and relaxations of candidate slabs, 4 runs (at most 112 atoms): from 27 s (1 face) to 6.3 min (13 faces) on 16 vCPUs, summing to 8.4 min.", "r²SCAN relaxation in a fixed cell, 4 runs (cell with vacuum): from 31 s (24 atoms, 60 k-points, 7 steps) to 2.6 min (32 atoms, 45 k-points, 7 steps) on 16 vCPUs, summing to 6.5 min.", "r²SCAN single point, 7 runs: from 11 s (8 atoms, 2,300 k-points) to 91 s (32 atoms, 115 k-points, cell with vacuum) on 16 vCPUs, summing to 5.6 min.", "Together these used 5.5 vCPU-hours.", "These runs were for 4 cuts of its faces together."]}}